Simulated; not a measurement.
{"formula": "SrAcScO4", "space_group": "I4mm", "property": "Bader charges", "method": {"name": "r²SCAN, with Bader's analysis of the density", "program": "our DFT code", "known_error": "In our tests on over 100 crystals, our DFT code's and VASP's mean charges of an element differed by 0.01 e in the median, and by about 0.3 e at most, in perchlorates, where our DFT code's match a calculation with all the electrons."}, "notes": ["Sites are numbered by element in the order of the structure's list, and are given only where an element's atoms differ by 0.05 e or more.", "A Bader charge is not an oxidation state: in a salt it's usually smaller, and in an alloy it also counts how the atoms share the space.", "Our own script averages the atoms' charges, and gives any maximum of the density on a bond between two like atoms of a non-metal or metalloid to those atoms.", "The values leave out spin–orbit coupling.", "The remaining notes are on the crystal's structure and ground state.", "The gap in r²SCAN is typically 20 to 30% too narrow, by our tests."], "values": {"mean_charges_e": {"Sr": 1.58, "Sc": 2.04, "Ac": 2.23, "O": -1.46}, "charges_of_unlike_sites_e": {"O1": -1.49, "O2": -1.48, "O3": -1.44}, "mean_basin_volumes_Å3": {"Sr": 17.2, "Sc": 7.9, "Ac": 21.7, "O": 14.8}}, "structure": {"cell": {"a": 4.051, "c": 12.913}, "sites": [["Sr", "2a", 0, 0, 0], ["Sc", "2a", 0, 0, 0.3649], ["Ac", "2a", 0, 0, 0.7153], ["O", "2a", 0, 0, 0.1873], ["O", "2a", 0, 0, 0.5267], ["O", "4b", 0, 0.5, 0.3518]], "relaxed_in": "r²SCAN", "starting_structure": "a calculated one from the Alexandria database"}, "ground_state": {"method": "r²SCAN", "program": "our DFT code", "energy_above_hull_meV_per_atom": 32, "magnetic_order": "none"}, "run_times": {"this_property": ["Our DFT code, r²SCAN single point with Bader charges (7 atoms, 400 k-points): 23 s on 4 vCPUs (Intel Xeon)."]}}